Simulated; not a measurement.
{"formula": "In4AsP3", "space_group": "Amm2", "property": "vacancy", "of": {"defect": "As vacancy", "charge": 0}, "method": {"name": "r²SCAN+rVV10 supercell, relaxed in a fixed cell", "program": "dft", "known_error": "In 25 pure metals the vacancy's energy was 0.3 eV from the measured one on average and up to 1.1 eV off, and five vacancies other than O's in compounds with a gap were 0.2 to 1.1 eV too low; no alloy or metallic compound was checked, and of magnetic compounds only two oxides, whose O vacancies were 0.3 and 0.9 eV too high."}, "notes": ["It is in a supercell of 64 atoms that repeats every 11.9 Å.", "In the compound the chemical potential of As is at most its element's, and wherever it is lower, the vacancy costs less by as much.", "Only the neutral defect was calculated, though in a crystal with a gap a charged one may cost less."], "caution": "Some of these results are doubtful; see the notes after them.", "values": {"formation_energy_with_its_atom_put_in_its_element_eV": 2.84, "the_same_with_no_atom_moved_eV": 3.11, "element_as": "grey As (space group R-3m)", "change_of_net_moment_muB": 0.9}, "structure": {"cell": {"a": 4.195, "b": 8.392, "c": 11.87}, "sites": [["In", "2a", 0, 0, 0], ["In", "2a", 0, 0, 0.4955], ["In", "4e", 0.5, 0.2456, 0.2438], ["As", "2b", 0.5, 0, 0.8704], ["P", "2b", 0.5, 0, 0.371], ["P", "4d", 0, 0.2493, 0.6208]], "relaxed_in": "r²SCAN+rVV10", "starting_structure": "a calculated one from the Materials Project"}, "ground_state": {"method": "r²SCAN+rVV10", "program": "dft", "energy_above_hull_meV_per_atom": 4, "magnetic_order": "none"}, "notes_on_the_results": {"notes": ["In the unrelaxed cell, electrons or holes crowd the bands, for which our own rough estimate has taken 0.33 eV off. Without such corrections, relaxing gains 0.61 eV.", "Relaxing moves the nearest atoms: 4 In by 0.23 to 0.41 Å inwards. The only distance that shortens by 0.4 Å or more, to under 3.6 Å, is In–In, from 4.20 to 3.17 Å.", "The crystal's gap in r²SCAN+rVV10 is 0.77 eV, and the vacancy leaves 1.0 electrons in it, about 0.4 eV above the valence band (from 0.1 to 1.0 eV in this cell).", "A learned potential (PET-OMat) gave DFT its first guess, and found no other low minimum by pushing the atoms around this vacancy. From the undistorted crystal, DFT reached the same energy.", "The remaining notes are on the crystal's structure and ground state.", "At its size, the gap in r²SCAN+rVV10 is typically 20 to 40% too narrow, by our tests, and can be under half the real one."]}, "run_times": {"this_property": ["The learned potential PET-OMat, relaxations of a supercell with a vacancy (63 atoms, 1 defect position): 49 s on 16 vCPUs (AMD EPYC).", "r²SCAN+rVV10 relaxation in a fixed cell, 5 runs (8 k-points): from 46 s (64 atoms, 5 steps) to 1.7 min (63 atoms, 10 steps) on 16 vCPUs (AMD EPYC), summing to 5.8 min.", "r²SCAN+rVV10 single point, 7 runs (63 atoms, spin-polarised): from 49 s to 2.3 min (both of those: 8 k-points) on 16 vCPUs (AMD EPYC), summing to 9.2 min.", "r²SCAN+rVV10 single point, 2 runs (8 atoms): 12 s (64 k-points) and 15 s (256 k-points) on 4 vCPUs (AMD EPYC).", "Together these used 4.3 vCPU-hours.", "Its runs, timed or not, include those on the perfect crystal, but not any shared ones behind its element's energy."]}}